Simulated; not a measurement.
{"formula": "SrMg14FeO16", "space_group": "Pmmm", "property": "relaxed structure and formation energy", "method": {"name": "r²SCAN+U (U = 2.5 eV on Fe)", "program": "dft", "known_error": "On oxides and halides with a U in our tests, it missed measured formation enthalpies by 0.03 eV per atom and volumes by 1% on average. Its competing phases and elements may have used any of our builds. Put on one zero, their energies agreed within 0.13 meV per atom in nine of ten, but about one magnetic run in fifty ended in another state."}, "notes": ["A learned potential took the relaxation's first steps, and DFT finished it. No distortion of lower symmetry was looked for, except any that an order of spins or orbitals brings, so the crystal may be unstable against one.", "The hull is built from a list of measured and predicted phases of these elements, in the same method. Most of those were relaxed by a learned potential and then loosely by DFT, which in a few left the potential's cell as it was.", "The energies of the metals with a U, and of O₂, F₂ and Cl₂, each have a shift that is fitted to measured formation enthalpies.", "A label such as Mg1 counts that element's sites, in the structure's order.", "The formation energy is relative to fcc Sr (ferromagnetic in r²SCAN, unlike the real metal; the moments lower that metal by about 8 meV per Sr atom), hcp Mg, Fe's fitted energy and O₂'s fitted energy.", "In our tests on oxides, the gap in r²SCAN with a U missed measured ones by 0.5 eV on average, and was about as often too wide as too narrow.", "r²SCAN+U can choose the wrong magnetic order, or give one to a crystal that really has none."], "caution": "Some of these results are doubtful; see the notes after them.", "structure": {"cell": {"a": 4.359, "b": 8.539, "c": 8.596}, "sites": [["Sr", "1a", 0, 0, 0], ["Mg", "1c", 0, 0, 0.5], ["Mg", "1g", 0, 0.5, 0.5], ["Mg", "2o", 0.5, 0.2597, 0], ["Mg", "2p", 0.5, 0.2519, 0.5], ["Mg", "2s", 0.5, 0, 0.26], ["Mg", "2t", 0.5, 0.5, 0.2507], ["Mg", "4u", 0, 0.2559, 0.2578], ["Fe", "1e", 0, 0.5, 0], ["O", "1b", 0.5, 0, 0], ["O", "1d", 0.5, 0, 0.5], ["O", "1f", 0.5, 0.5, 0], ["O", "1h", 0.5, 0.5, 0.5], ["O", "2m", 0, 0.2704, 0], ["O", "2n", 0, 0.2528, 0.5], ["O", "2q", 0, 0, 0.2717], ["O", "2r", 0, 0.5, 0.2621], ["O", "4v", 0.5, 0.2501, 0.2496]], "relaxed_in": "r²SCAN+U (U = 2.5 eV on Fe)", "before_relaxation": {"source": "a calculated one from the Materials Project", "space_group": "Pmmm", "cell": {"a": 4.418, "b": 8.633, "c": 8.693}, "sites": [["Sr", "1a", 0, 0, 0], ["Mg", "1c", 0, 0, 0.5], ["Mg", "1g", 0, 0.5, 0.5], ["Mg", "2o", 0.5, 0.2596, 0], ["Mg", "2p", 0.5, 0.252, 0.5], ["Mg", "2s", 0.5, 0, 0.2597], ["Mg", "2t", 0.5, 0.5, 0.2501], ["Mg", "4u", 0, 0.2561, 0.2576], ["Fe", "1e", 0, 0.5, 0], ["O", "1b", 0.5, 0, 0], ["O", "1d", 0.5, 0, 0.5], ["O", "1f", 0.5, 0.5, 0], ["O", "1h", 0.5, 0.5, 0.5], ["O", "2m", 0, 0.2699, 0], ["O", "2n", 0, 0.2529, 0.5], ["O", "2q", 0, 0, 0.2713], ["O", "2r", 0, 0.5, 0.2616], ["O", "4v", 0.5, 0.2501, 0.2491]]}}, "values": {"formation_energy_eV_per_atom": -2.848, "energy_above_hull_meV_per_atom": 110, "band_gap_eV": 2.73, "density_g_per_cm3": 3.84, "volume_Å3_per_atom": 10.0, "magnetic_order": "antiferromagnetic", "kind_of_order_is_decided_in_this_method": true, "net_moment_μB_per_formula_unit": 0.0, "dimensions_of_bonding": 3, "is_polar": false, "nearest_neighbours_Å": {"Fe–O": 1.96, "Mg–O": 1.96, "Sr–O": 2.18}, "neighbours": {"Sr": "6 O (2 at 2.18, 2 at 2.31 and 2 at 2.34 Å) [SrO₆ octahedron]", "Mg1 and Mg2": "6 O at 1.96 to 2.18 Å [MgO₆ octahedron, uneven bonds]", "Mg3, Mg4, Mg5, Mg6 and Mg7": "6 O at 2.05 to 2.23 Å [MgO₆ octahedron, angles 86 to 96°]", "Fe": "6 O (2 at 1.96, 2 at 2.18 and 2 at 2.25 Å) [FeO₆ octahedron, uneven bonds]", "O1": "2 Sr at 2.18 Å and 4 Mg (2 at 2.22 and 2 at 2.23 Å)", "O2, O4, O6 and O9": "6 Mg at 2.06 to 2.18 Å", "O3": "4 Mg (2 at 2.05 and 2 at 2.15 Å) and 2 Fe at 2.18 Å", "O5": "1 Fe at 1.96 Å, 4 Mg (2 at 2.18 and 2 at 2.22 Å) and 1 Sr at 2.31 Å", "O7": "5 Mg (1 at 1.96, 2 at 2.18 and 2 at 2.19 Å) and 1 Sr at 2.34 Å", "O8": "5 Mg (1 at 2.04, 2 at 2.09 and 2 at 2.18 Å) and 1 Fe at 2.25 Å"}, "shortest_distances_of_other_pairs_Å": {"Mg–Mg": 2.95, "Mg–Fe": 2.99, "Sr–Mg": 3.11}, "lowest_mixture_of_other_formulas": [{"formula": "MgO", "space_group": "Fm-3m", "share_of_atoms": 0.875, "formation_energy_eV_per_atom": -3.047, "structure_is_from": "the Materials Project"}, {"formula": "Sr3Fe2O6", "space_group": "I4/mmm", "share_of_atoms": 0.115, "formation_energy_eV_per_atom": -2.55, "structure_is_from": "the Materials Project"}, {"formula": "Fe", "share_of_atoms": 0.01}], "energy_above_that_mixture_meV_per_atom": 110}, "notes_on_the_results": {"notes": ["Through its 6 O, Sr shares edges with 12 Mg, and corners with 2 Sr (Sr–O–Sr 180°), 2 Mg and 2 Fe. Through its 6 O, each Mg shares edges with 0 to 2 Sr, 8 to 12 Mg and 0 to 2 Fe, and corners with 0 to 2 Sr, 4 to 6 Mg (Mg–O–Mg 174 to 180°) and 0 to 2 Fe. Through its 6 O, Fe shares edges with 12 Mg, and corners with 2 Sr, 2 Mg and 2 Fe (Fe–O–Fe 180°).", "Another structure of this formula, one from the Materials Project in space group P4/mmm, lies 3 meV per atom above the crystal, which counts as a tie, and has nearly the same volume.", "The lowest calculated mixture of competing phases rests on the fitted energy of Fe, with which that metal's compounds are usually off by 0.1 eV for each of its atoms, and seldom by over 0.3. Alloys and other metal-rich compounds of Fe are left out in r²SCAN+U, and one of them might lower the mixture.", "Occupations of the d shells' natural orbitals, out of 1 for each spin, with U = 2.5 eV on Fe: Fe, majority 1.00 × 4, 0.99 and minority 0.99, 0.17, 0.08, 0.05 × 2.", "The electrons with a U may settle in several states, and this is the lowest that a search found in this cell.", "Whether the band gap is direct is left open, since the calculated cell, of 64 atoms, is nearly 32 copies of a smaller one, whose bands it folds together."]}, "run_times": {"relaxation_and_ground_state": ["The learned potential PET-OMat, first guess at the structure, which DFT may not use (32 atoms): 7 s on 4 vCPUs (AMD EPYC).", "r²SCAN+U single point, 6 runs (32 atoms): from 14 s (24 k-points, light settings) to 35 s (32 k-points, spin-polarised) on 4 vCPUs (AMD EPYC), summing to 2.7 min.", "r²SCAN+U single point, 12 runs (spin-polarised): from 12 s (32 atoms, 54 k-points, light settings) to 60 s (64 atoms, 81 k-points) on 16 vCPUs (AMD EPYC), summing to 3.8 min.", "r²SCAN+U search for the lowest filling of the orbitals (32 atoms, 8 k-points, spin-polarised, light settings): 74 s on 4 vCPUs (AMD EPYC).", "r²SCAN+U search for the lowest filling of the orbitals (64 atoms, 9 k-points, spin-polarised, light settings): 16 s on 16 vCPUs (AMD EPYC).", "r²SCAN+U relaxation (32 atoms, 32 k-points, spin-polarised, 5 steps): 21 s on 16 vCPUs (AMD EPYC).", "r²SCAN+U single point with band energies, 2 runs (64 atoms, 81 k-points, spin-polarised): 64 s (bands at 8 k-points) and 68 s (bands at 33 k-points) on 16 vCPUs (AMD EPYC).", "Together these used 2.0 vCPU-hours."]}}